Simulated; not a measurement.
{"formula": "Gd4MgRh", "space_group": "F-43m", "property": "Mössbauer parameters", "of": {"nucleus": "155Gd"}, "method": {"name": "r²SCAN", "program": "dft", "known_error": "In our tests its isomer shifts missed 17 measured ones by 0.02 mm/s on average, of a range of 0.7."}, "notes": ["The parameters are for atoms at rest. Velocities are for the γ ray of 86.5 keV. The coupling is eQVzz, for the ground level's tabulated quadrupole moment Q of +1270 mb (Stone, IAEA, INDC(NDS)-0833, 2021). A site's number counts its element's sites in the structure's order.", "The isomer shift is against a source in SmPd₃, from the density at the nucleus by a straight line that is fitted to the measured shifts of 17 sites. Thirteen of those sites are in closely related silicides, and none is in an oxide. In our tests on three metals, Vzz was 0.4 to 1.6 times the measured one.", "Spin–orbit coupling is left out, which can move the gradients at and beside Gd. In our tests it moved some heavy elements' by next to nothing, and Bi's in Bi₂Se₃ by over half.", "The gradients are those of the magnetic state, whose order, uneven filling of the orbitals or slight distortion can give a site a gradient or an asymmetry that the structure's symmetry forbids.", "Where the asymmetry is near 1, the signs and Vzz's axis say little.", "A range runs over a site's atoms, which the magnetic state makes differ.", "The remaining notes are on the crystal's structure and ground state.", "r²SCAN can choose the wrong magnetic order in a metal."], "caution": "The crystal's structure or ground state is in some doubt; see the notes after the results.", "structure": {"cell": {"a": 13.855}, "sites": [["Gd", "16e", 0.0959, 0.0959, 0.0959], ["Gd", "24f", 0.3133, 0, 0], ["Gd", "24g", 0.5621, 0.25, 0.25], ["Mg", "16e", 0.329, 0.329, 0.329], ["Rh", "16e", 0.8914, 0.8914, 0.8914]], "relaxed_in": "r²SCAN", "starting_structure": "a calculated one from the Materials Project"}, "values": {"sites": {"Gd1": {"isomer_shift_mm_per_s": 0.02, "quadrupole_coupling_mm_per_s": {"from": -0.34, "to": 0.89}, "Vzz_1e21_V_per_m2": {"from": -0.78, "to": 2.02}, "asymmetry": {"from": 0.0, "to": 0.44}}, "Gd2": {"isomer_shift_mm_per_s": 0.12, "quadrupole_coupling_mm_per_s": {"from": -1.07, "to": 0.87}, "Vzz_1e21_V_per_m2": {"from": -2.43, "to": 1.98}, "asymmetry": {"from": 0.07, "to": 0.86}}, "Gd3": {"isomer_shift_mm_per_s": {"from": 0.07, "to": 0.09}, "quadrupole_coupling_mm_per_s": {"from": -5.44, "to": -4.05}, "Vzz_1e21_V_per_m2": {"from": -12.4, "to": -9.2}, "asymmetry": {"from": 0.21, "to": 0.43}, "Vzz_axis": "along ⟨110⟩"}}, "mean_isomer_shift_mm_per_s": 0.08}, "ground_state": {"method": "r²SCAN", "program": "dft", "energy_above_hull_meV_per_atom": 0, "magnetic_order": "ferrimagnetic", "kind_of_order_is_decided_in_this_method": false}, "notes_on_the_results": {"notes": ["No hyperfine field is given, since in our tests at Eu and Gd its contact part was 3 to 8 times the whole measured field.", "The remaining notes are on the crystal's structure and ground state.", "The magnetic order is undecided, since the lowest states are too close to rank with confidence.", "In its magnetic order, a distortion strains the crystal by up to 0.4% and shifts atoms by up to 0.05 Å, which is averaged out in the structure that is given."]}, "run_times": {"this_property": ["r²SCAN single point with electric field gradients, 2 runs (24 atoms, spin-polarised): 3.5 min (5×5×5 k-mesh) and 8.3 min (7×7×7 k-mesh) on 16 vCPUs (AMD EPYC)."]}}